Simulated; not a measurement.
{"formula": "C4H2Cl2N2S", "space_group": "P2_1/c", "property": "orbital make-up of the electronic states", "method": {"name": "r²SCAN+rVV10, with Löwdin's projections of the states", "program": "our DFT code", "known_error": "In our tests on 61 crystals, our DFT code and VASP agreed within 0.05 eV on a centre and 1 point on a share nine times in ten, but another choice of orbitals often changes a share by 10 to 60% of itself, and typically moves a centre by 0.1 eV, or by 0.3 for an early metal's d and 0.7 for a metal's p."}, "notes": ["Our DFT code projects the states on free atoms' orbitals, made orthogonal by Löwdin's method, and our own script averages over energy, so counts and shares are approximate.", "A shell's centre is the mean energy of the middle 80% of its filled states, over all its element's atoms, and its marks are the means around their 10% and 90% points. Its count includes its share of the bonds, so a formally empty shell has one too.", "Energies are from the valence-band top, and states are counted down to −12 eV. A shell may have gaps between its marks, so its centre is a mean and needn't be a level. Weight in a distant band can pull a mark far out, and the centre too.", "The shares of the highest filled and the lowest empty state are means over any states that are degenerate with them. Those within 0.3 eV can differ, since a flatter band nearby can outweigh that state.", "The rest of the states lies in shells that aren't named, such as most elements' outer s, or in no orbital, as between the atoms.", "The remaining notes are on the crystal's structure and ground state.", "In a crystal of molecules, the gap in r²SCAN+rVV10 was typically 35 to 45% narrower than by G₀W₀ in our tests."], "caution": "Some of these results are doubtful; see the notes after them.", "values": {"filled_shells": {"C 2p": {"electrons_per_atom": 2.6, "centre_eV": -5.76, "lower_mark_eV": -10.3, "upper_mark_eV": -1.4}, "H 1s": {"electrons_per_atom": 0.7, "centre_eV": -6.59, "lower_mark_eV": -11.3, "upper_mark_eV": -4.5}, "N 2p": {"electrons_per_atom": 3.5, "centre_eV": -4.46, "lower_mark_eV": -9.7, "upper_mark_eV": -1.6}, "S 3p": {"electrons_per_atom": 3.3, "centre_eV": -4.17, "lower_mark_eV": -9.6, "upper_mark_eV": -0.1}, "Cl 3p": {"electrons_per_atom": 5.0, "centre_eV": -3.6, "lower_mark_eV": -7.2, "upper_mark_eV": -2.2}}, "shares_within_0.3_eV_of_the_valence_band_top_percent": {"C 2p": 45, "S 3p": 39, "N 2p": 8, "Cl 3p": 7, "the rest": 1}, "shares_within_0.3_eV_of_the_conduction_band_bottom_percent": {"C 2p": 54, "N 2p": 28, "S 3p": 8, "Cl 3p": 4, "the rest": 6}, "shares_of_the_highest_filled_state_percent": {"S 3p": 41, "C 2p": 36, "N 2p": 11, "Cl 3p": 11, "the rest": 1}, "shares_of_the_lowest_empty_state_percent": {"C 2p": 53, "N 2p": 28, "S 3p": 10, "Cl 3p": 3, "the rest": 6}}, "structure": {"cell": {"a": 3.752, "b": 17.541, "c": 9.522, "beta": 98.4}, "sites": [["C", "4e", 0.0397, 0.0587, 0.2798], ["C", "4e", 0.0585, 0.1965, 0.3261], ["C", "4e", 0.092, 0.6346, 0.2686], ["C", "4e", 0.325, 0.6462, 0.3882], ["H", "4e", 0.4169, 0.7026, 0.4218], ["H", "4e", 0.4245, 0.5985, 0.4544], ["N", "4e", 0.2531, 0.042, 0.3923], ["N", "4e", 0.2719, 0.1904, 0.4428], ["S", "4e", 0.4182, 0.1074, 0.5071], ["Cl", "4e", 0.065, 0.7111, 0.726], ["Cl", "4e", 0.1094, 0.0182, 0.8284]], "relaxed_in": "r²SCAN+rVV10", "starting_structure": "a measured one from the Crystallography Open Database"}, "ground_state": {"method": "r²SCAN+rVV10", "program": "our DFT code", "energy_above_hull_meV_per_atom": 357, "magnetic_order": "none"}, "notes_on_the_results": {"notes": ["What a shell has below the lowest energy that is counted, as in the 2s bands of N, O and F, is left out, so its count can be short. That limit may run through a band here, so the marks and centres of C 2p and H 1s may depend on it."]}, "run_times": {"this_property": ["Our DFT code, r²SCAN+rVV10 single point with density of states (44 atoms, 63 k-points, 360-point k-mesh for the density of states): 2.8 min on 16 vCPUs (Intel Xeon)."]}}